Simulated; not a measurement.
{"formula": "CaFe3Al9", "space_group": "C2/m", "property": "Bader charges", "method": {"name": "r²SCAN, with Bader's analysis of the density", "program": "our DFT code", "known_error": "In our tests on over 100 crystals, our DFT code's and VASP's mean charges of an element differed by 0.01 e in the median, and by about 0.3 e at most, in perchlorates, where our DFT code's match a calculation with all the electrons."}, "notes": ["Sites are numbered by element in the order of the structure's list, and are given only where an element's atoms differ by 0.05 e or more.", "A Bader charge is not an oxidation state: in a salt it's usually smaller, and in an alloy it also counts how the atoms share the space.", "Our own script averages the atoms' charges, and gives any maximum of the density on a bond between two like atoms of a non-metal or metalloid to those atoms.", "Electrons between the atoms, as in an electride, count as an atom's unless the density has a maximum there.", "The remaining notes are on the crystal's structure and ground state.", "r²SCAN puts the magnetic metals Cr, Fe and Co too low in energy beside many of their compounds, so one that has been made can seem unstable, most of all where that element is among its competing phases.", "r²SCAN can give a metal moments that are too large, or that the real one lacks, and can choose the wrong order."], "structure": {"cell": {"a": 5.023, "b": 12.634, "c": 6.683, "beta": 110.87}, "sites": [["Ca", "2a", 0, 0, 0], ["Fe", "2d", 0, 0.5, 0.5], ["Fe", "4e", 0.25, 0.25, 0], ["Al", "2c", 0, 0, 0.5], ["Al", "8j", 0.0955, 0.3853, 0.2181], ["Al", "8j", 0.1714, 0.177, 0.3384]], "relaxed_in": "r²SCAN", "starting_structure": "a calculated one, made by putting other elements into a structure from the Materials Project or the Crystallography Open Database and relaxing it with the learned potential PET-OMat"}, "values": {"mean_charges_e": {"Ca": 1.3, "Fe": -2.04, "Al": 0.53}, "charges_of_unlike_sites_e": {"Fe1": -2.48, "Fe2": -1.81, "Al1": 0.36, "Al2": 0.6, "Al3": 0.52}, "mean_basin_volumes_Å3": {"Ca": 12.9, "Fe": 21.4, "Al": 13.5}}, "ground_state": {"method": "r²SCAN", "program": "our DFT code", "energy_above_hull_meV_per_atom": 1, "magnetic_order": "ferromagnetic"}, "run_times": {"this_property": ["Our DFT code, r²SCAN single point with Bader charges (13 atoms, 640 k-points, spin-polarised): 3.2 min on 16 vCPUs (Intel Xeon)."]}}